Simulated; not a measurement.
{"formula": "C4H8BNaO4", "space_group": "C2/c", "property": "band gap under pressure", "method": {"name": "r²SCAN+rVV10, from cells of slightly less and more volume with the shape and atoms relaxed, at 0 K", "program": "dft", "known_error": "In our tests of r²SCAN on nine mostly stiff crystals without moments, the gap's dE/d ln V was on average 1.0 eV from the measured one and its dE/dP 7 meV per GPa, though a soft crystal's error per GPa can be many times that."}, "notes": ["Its molecules, chains or layers are only weakly bound to one another, so the modulus, and any slope per GPa, is rough.", "The remaining notes are on the crystal's structure and ground state.", "The gap in r²SCAN+rVV10 is typically 20 to 30% too narrow, by our tests."], "values": {"gap_slope_with_pressure_meV_per_GPa": 153, "gap_slope_with_log_volume_eV": -1.79, "least_direct_gap_slope_with_log_volume_eV": -1.79, "hydrostatic_bulk_modulus_GPa": 11.7}, "structure": {"cell": {"a": 7.892, "b": 14.244, "c": 5.694, "beta": 104.48}, "sites": [["Na", "4e", 0, 0.0821, 0.25], ["H", "8f", 0.1009, 0.4041, 0.9444], ["H", "8f", 0.1439, 0.3209, 0.4002], ["H", "8f", 0.1512, 0.4722, 0.215], ["H", "8f", 0.1975, 0.2621, 0.1554], ["B", "4e", 0, 0.8806, 0.25], ["C", "8f", 0.1964, 0.4145, 0.1186], ["C", "8f", 0.2254, 0.3247, 0.2712], ["O", "8f", 0.0954, 0.1719, 0.603], ["O", "8f", 0.1366, 0.0633, 0.9192]], "relaxed_in": "r²SCAN+rVV10", "starting_structure": "a measured one from the Crystallography Open Database"}, "ground_state": {"method": "r²SCAN+rVV10", "program": "dft", "energy_above_hull_meV_per_atom": 188, "band_gap_eV": 4.9, "magnetic_order": "none"}, "notes_on_the_results": {"notes": ["With 2% less and more volume (steps of 0.02 in ln V), and the shape and atoms relaxed, the pressure changes by +0.26 and −0.21 GPa, which is a bulk modulus of 11.7 GPa. Each 1% of volume changes a by −0.03%, b by 0.88% and c by 0.00%, and the angles too.", "The r²SCAN+rVV10 gap changes by +39 meV when squeezed and by −32 meV when stretched, so dE/d ln V is −1.79 eV and dE/dP is 153.2 meV per GPa.", "The gap stays direct, so the least direct gap has nearly the same slope."]}, "run_times": {"this_property": ["r²SCAN+rVV10 relaxation in a fixed cell, 9 runs (36 atoms, 135 k-points): from 13 s (1 step) to 38 s (7 steps) on 16 vCPUs (AMD EPYC), summing to 4.0 min.", "r²SCAN+rVV10 single point with band energies, 3 runs (36 atoms, 36 k-points): from 8 s (bands at 60 k-points) to 10 s (bands at 39 k-points) on 16 vCPUs (AMD EPYC), summing to 27 s.", "Together these used 71 vCPU-minutes."]}}